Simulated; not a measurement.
{"formula": "Li2PbGeBr6", "space_group": "R3", "property": "spin–orbit splittings at the band edges", "method": {"name": "r²SCAN with spin–orbit coupling", "program": "dft", "known_error": "In our tests on 11 semiconductors with no atom heavier than tellurium, r²SCAN's split-off energies were typically 5% under the measured ones (in Carrier and Wei, arXiv:cond-mat/0403409), while its gaps are usually too narrow, and its spin splittings have had only one test against measurement (Sakano et al., arXiv:1205.3005)."}, "notes": ["The bands, and so the gap, were made self-consistent with spin–orbit coupling, with no atom moved.", "Coordinates of k are in the reciprocal axes of the conventional cell.", "The remaining notes are on the crystal's structure and ground state.", "Without spin–orbit coupling, the gap in r²SCAN+rVV10 of a halide of Tl or Pb is typically about 10% too narrow.", "With spin–orbit coupling a gap in r²SCAN+rVV10 is usually too narrow, so it needn't be nearer the real one than the gap without."], "values": {"r²SCAN_gap_without_the_coupling_eV": 3.23, "r²SCAN_gap_with_the_coupling_eV": 2.64, "valence_top_at": "near k = (0.03, 0.03, 0)", "conduction_bottom_at": "near k = (0.17, −0.08, 0.13)", "valence_spin_splitting_meV": 34, "valence_spin_splitting_coefficient_α_eV_Å": 0.35, "conduction_spin_splitting_meV": 230, "conduction_spin_splitting_coefficient_α_eV_Å": 0.98}, "structure": {"cell": {"a": 7.114, "c": 19.051}, "sites": [["Li", "3a", 0, 0, 0], ["Li", "3a", 0, 0, 0.4831], ["Pb", "3a", 0, 0, 0.1874], ["Ge", "3a", 0, 0, 0.6731], ["Br", "9b", 0.0067, 0.3726, 0.7519], ["Br", "9b", 0.0113, 0.6078, 0.2549]], "relaxed_in": "r²SCAN+rVV10", "starting_structure": "a calculated one from the Alexandria database"}, "ground_state": {"method": "r²SCAN+rVV10", "program": "dft", "energy_above_hull_meV_per_atom": 30, "magnetic_order": "none"}, "notes_on_the_results": {"notes": ["Without the coupling, neither edge is a threefold level that lies clear of the other bands, so no split-off energy is given.", "Spins at the valence edge: the band's two branches lie 34 meV apart. The edge lies 0.049 Å⁻¹ from Γ, where time reversal makes them meet, and 9.8 meV higher than the band there. Near Γ they part by 2αk, with a linear coefficient α of 0.35 eV Å across [0 0 1] and next to nothing along it. The spins circle round the point at right angles to k, in Rashba's pattern. Their component along any one axis makes up at most 50% of their squared length, with each direction of k weighted by its splitting squared. Rashba's pattern makes up 87% of the spins' squared length, with the same weights.", "Spins at the conduction edge: the band's two branches lie 230 meV apart. The edge lies 0.153 Å⁻¹ from Γ, where time reversal makes them meet, and 71 meV lower than the band there. Near Γ they part by 2αk, with a linear coefficient α of 0.98 eV Å across [0 0 1] and 0.56 along it. The spins mix Rashba's pattern with a radial one. Their component along any one axis makes up at most 65% of their squared length, with each direction of k weighted by its splitting squared. But the spin–orbit field that splits the branches keeps less to one axis than the spins do, since they follow it more fully along some axes than along others. The field's share, which is the largest α² over the sum of α² along α's three principal axes, is 43%, and counts as the overall share. Rashba's pattern makes up 16% of the spins' squared length, with the same weights."]}, "run_times": {"this_property": ["r²SCAN single point, 2 runs (10 atoms): 8 s (50 k-points) and 21 s (162 k-points) on 4 vCPUs (Intel Xeon).", "r²SCAN single point with band energies, 3 runs (10 atoms, 50 k-points): from 13 s (bands at 15 k-points) to 21 s (bands at 32 k-points) on 4 vCPUs (Intel Xeon), summing to 53 s.", "r²SCAN+SOC single point with band energies (10 atoms, 50 k-points, with a search for the band edges over many further k-points): 25 s on 16 vCPUs (Intel Xeon).", "Together these used 12 vCPU-minutes."]}}